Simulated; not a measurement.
{"formula": "VFe4Pt", "space_group": "F-43m", "property": "optical response and colour of a metal", "method": {"name": "r²SCAN", "program": "dft", "known_error": "In our tests on 21 metals, its reflectance near 633 nm missed the measured one by 4 percentage points in the median, but by 19 to 28 in copper, TiN and AuAl₂, and in an earlier test by 38 in VN."}, "notes": ["The spectrum is that of independent particles, without local fields or spin–orbit coupling. The free electrons' damping isn't calculated, but taken as 0.1 eV. The transitions between bands are smeared by 0.1 eV, and their lifetimes, which would smooth peaks and dips, are left out.", "A reflectance is a flat surface's at normal incidence, and the colour is that of its mirror reflection in daylight. They and ε are means over polarisations. The film is free-standing and has that mean ε, and the sunlight is AM1.5G. The sphere is far smaller than the wavelength, and a value for a range is a mean over photon energy.", "These are the figures of the magnetic order that is given, and can change much with that order. The plasma energy and colour can be far off if the moments are false.", "The lowest plasmon is taken as the first energy at which ε₁ rises through zero with an ε₂ under 2, or under 5 if that zero is sharp. The strongest peak of energy loss can lie far higher. Over 8 eV ε₁ often grazes zero, so the plasmon can be many eV wide, and another zero could have counted. Its energy hasn't been tested against measurement.", "The remaining notes are on the crystal's structure and ground state.", "r²SCAN puts the magnetic metals Cr, Fe and Co too low in energy beside many of their compounds, so one that has been made can seem unstable, most of all where that element is among its competing phases.", "r²SCAN can give a metal moments that are too large, or that the real one lacks, and can choose the wrong order."], "structure": {"cell": {"a": 6.747}, "sites": [["V", "4a", 0, 0, 0], ["Fe", "16e", 0.6256, 0.6256, 0.6256], ["Pt", "4c", 0.25, 0.25, 0.25]], "relaxed_in": "r²SCAN", "starting_structure": "a calculated one from the Alexandria database"}, "values": {"unscreened_plasma_energy_of_free_electrons_eV": 3.68, "lowest_plasmon_eV": 20.2, "interband_onset_eV": null, "reflectance_percent": {"450 nm": 55, "550 nm": 59, "633 nm": 57, "650 nm": 58}, "permittivity_at_633_nm": {"ε1": -0.82, "ε2": 24}, "interband_ε2": {"0.5 eV": 40, "0.75 eV": 56, "1 eV": 76, "1.25 eV": 41, "1.5 eV": 34, "2 eV": 24, "3 eV": 18, "5 eV": 8.1}, "plasmonic_quality_−ε1/ε2_at_633_nm": 0.03, "colour_CIELAB": {"L*": 81, "a*": -1, "b*": 1, "C*": 2}, "sunlight_absorbed_by_an_opaque_piece_percent": 38, "daylight_through_a_10_nm_film_percent": 18, "absorption_of_a_small_sphere_in_water_um2_per_um3": {"400 to 700 nm": 12, "700 to 1350 nm": 3.7}, "mean_interband_ε2_from_800_to_2500_nm": 51}, "ground_state": {"method": "r²SCAN", "program": "dft", "energy_above_hull_meV_per_atom": 82, "magnetic_order": "ferrimagnetic"}, "notes_on_the_results": {"notes": ["The mean ε₁ first rises through zero at 0.48 eV, but with an ε₂ of 52 that is too damped to count as a plasmon. The lowest zero that is sharp, or has little loss, is the plasmon at 20.20 eV.", "Up to 8 eV, the mean ε₂ of the transitions between bands has local peaks of 81 at 0.9 eV and 16 at 3.9 eV. It is already over 1 at 0.3 eV, the lowest energy that is looked at, so no onset is given. A clear window, in which it stays under 1 just above the plasmon, is looked for only where the plasmon lies under 5 eV.", "The absorption of a small sphere of it in water has no strong, clear peak between 0.5 and 5 eV, but rises to 60 μm² per μm³ by 5 eV. The sphere's plasmon needs ε₁ near −3.5 and a small ε₂."]}, "run_times": {"this_property": ["r²SCAN single point with independent-particle optics (6 atoms, 11×11×11 k-mesh, 108 bands, k·p interpolation between the k-points, spin-polarised): 2.1 min on 4 vCPUs (AMD EPYC)."]}}